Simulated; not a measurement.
{"formula": "SrGe2O3S2", "space_group": "P2_1/c", "property": "band gap under pressure", "method": {"name": "r²SCAN, from cells of slightly less and more volume with the shape and atoms relaxed, at 0 K", "program": "dft", "known_error": "In our tests of r²SCAN on nine mostly stiff crystals without moments, the gap's dE/d ln V was on average 1.0 eV from the measured one and its dE/dP 7 meV per GPa, though a soft crystal's error per GPa can be many times that."}, "notes": ["The remaining notes are on the crystal's structure and ground state.", "The gap in r²SCAN is typically 20 to 30% too narrow, by our tests."], "values": {"gap_slope_with_pressure_meV_per_GPa": 57.9, "gap_slope_with_log_volume_eV": -2.39, "least_direct_gap_slope_with_log_volume_eV": -2.37, "hydrostatic_bulk_modulus_GPa": 41.3}, "structure": {"cell": {"a": 7.374, "b": 9.16, "c": 8.848, "beta": 95.02}, "sites": [["Sr", "4e", 0.1666, 0.0914, 0.2757], ["Ge", "4e", 0.3995, 0.7067, 0.4557], ["Ge", "4e", 0.4084, 0.078, 0.749], ["O", "4e", 0.4084, 0.6193, 0.8651], ["O", "4e", 0.4172, 0.2109, 0.8976], ["O", "4e", 0.4972, 0.0858, 0.1729], ["S", "4e", 0.1407, 0.643, 0.516], ["S", "4e", 0.1484, 0.0986, 0.6294]], "relaxed_in": "r²SCAN", "starting_structure": "a calculated one from the Open Quantum Materials Database"}, "ground_state": {"method": "r²SCAN", "program": "dft", "energy_above_hull_meV_per_atom": 0, "band_gap_eV": 3.13, "magnetic_order": "none"}, "notes_on_the_results": {"notes": ["With 2% less and more volume (steps of 0.02 in ln V), and the shape and atoms relaxed, the pressure changes by +0.87 and −0.78 GPa, which is a bulk modulus of 41.3 GPa. Each 1% of volume changes a by 0.46%, b by 0.23% and c by 0.34%, and the angles too.", "The r²SCAN gap changes by +49 meV when squeezed and by −46 meV when stretched, so dE/d ln V is −2.39 eV and dE/dP is 57.9 meV per GPa.", "The least direct gap changes by +48 meV when squeezed and by −46 meV when stretched, so its dE/d ln V is −2.37 eV and its dE/dP is 57.2 meV per GPa."]}, "run_times": {"this_property": ["r²SCAN relaxation in a fixed cell, 9 runs (32 atoms, 60 k-points): from 28 s (3 steps) to 51 s (5 steps) on 16 vCPUs (AMD EPYC), summing to 6.2 min.", "r²SCAN single point with band energies, 3 runs (32 atoms, bands at 46 k-points): from 20 s (16 k-points) to 28 s (24 k-points) on 16 vCPUs (AMD EPYC), summing to 71 s.", "Together these used 2.0 vCPU-hours."]}}